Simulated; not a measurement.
{"formula": "UPt", "space_group": "Cmcm", "property": "electric field gradients and quadrupole couplings", "method": {"name": "r²SCAN", "program": "dft", "known_error": "These runs use the DFT code's usual PAW data, as the ground state did."}, "notes": ["The gradients are for atoms at rest. Vzz is the tensor's principal value of largest size.", "Spin–orbit coupling is left out, which can move the gradients at and beside U and Pt. In our tests it moved some heavy elements' by next to nothing, and Bi's in Bi₂Se₃ by over half.", "We haven't compared a gradient at Pt with measurement, so the known error doesn't cover it.", "The gradients are those of the magnetic state, whose order, uneven filling of the orbitals or slight distortion can give a site a gradient or an asymmetry that the structure's symmetry forbids. Where it makes a site's atoms differ, the largest is given.", "The remaining notes are on the crystal's structure and ground state.", "A partly filled 5f shell has several states in r²SCAN, and a calculation can end in one that is up to 0.1 eV per atom above the lowest, with another gap and another ranking of the magnetic orders. In our tests, r²SCAN's volumes for metals with moments on uranium ran from 4% too small to 7% too large.", "DFT can miss strong correlation in the 5f bands of uranium, so the real states at the Fermi level may be quite different.", "r²SCAN can give a metal moments that are too large, or that the real one lacks, and can choose the wrong order."], "caution": "Some of these results are doubtful; see the notes after them.", "structure": {"cell": {"a": 3.943, "b": 10.726, "c": 4.332}, "sites": [["U", "4c", 0, 0.1338, 0.25], ["Pt", "4c", 0, 0.4037, 0.25]], "relaxed_in": "r²SCAN", "starting_structure": "a calculated one from the Materials Project"}, "values": {"sites": {"U": {"Vzz_1e21_V_per_m2": null}, "Pt": {"Vzz_1e21_V_per_m2": 12.9, "asymmetry": 0.03, "Vzz_axis": "along a"}}}, "ground_state": {"method": "r²SCAN", "program": "dft", "energy_above_hull_meV_per_atom": 0, "magnetic_order": "antiferromagnetic"}, "notes_on_the_results": {"notes": ["In 10²¹ V/m², Vzz comes out as +5.51 (asymmetry 0.97) at U. That isn't given as a value, since the f shell may be partly filled, and this calculation can't be relied on for which of its orbitals are filled.", "By Löwdin's projections in the DFT code, Pt's d orbitals hold 8.81 electrons, and dxy + dx²−y² − (dxz + dyz)/2 − dz² is −0.02, with z along the axis of Vzz. These counts move charge from anions to cations, so they compare only between sites with like neighbours, and to about 0.03 electron. A positive imbalance makes Vzz more positive, but uneven p orbitals, which aren't counted, often outweigh it.", "The gradient at Pt is what is left of large parts that cancel.", "Where the asymmetry is near 1, Vzz's sign and axis say little.", "The remaining notes are on the crystal's structure and ground state.", "Learned potentials relaxed some other structures of this formula and put them higher, and DFT didn't calculate them, so one may still be lower.", "The ground state's moments on uranium are the spins alone, without the orbital moments that spin–orbit coupling brings. The real moments on uranium, and their order, may be quite different, and in many such metals they vanish."]}, "run_times": {"this_property": ["r²SCAN single point with electric field gradients (8 atoms, 2,244 k-points, spin-polarised): 77 s on 16 vCPUs (Intel Xeon).", "r²SCAN single point with electric field gradients on a coarser k-mesh as a check (8 atoms, 1,080 k-points, spin-polarised): 78 s on 16 vCPUs (Intel Xeon).", "r²SCAN single point (8 atoms, 1,536 k-points, spin-polarised): 83 s on 16 vCPUs (AMD EPYC).", "Together these used 63 vCPU-minutes."]}}